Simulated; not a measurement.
{"formula": "Ag3RhCl6", "space_group": "P2_1/c", "property": "refractive index and optical absorption", "method": {"name": "r²SCAN by independent particles, moved to HSE06's gap, without excitons, local fields, phonons or spin–orbit coupling", "program": "dft", "known_error": "In our tests on 54 crystals with direct gaps over 1.2 eV, it missed the refractive index measured below the gap by 3% on average, while Abbe numbers were about a quarter too high, and absorption near the edge was often only half the measured."}, "notes": ["If this gap lies between the filled and the empty d levels of Rh, excitations within that shell can absorb light far below it.", "The onsets share the error of HSE06's gap. In our tests on 13 compounds of Ru, Rh or Os without moments, to which it gave under 2.3 eV, HSE06's gap was always wider than the measured one, by 0.35 eV on average.", "The remaining notes are on the crystal's structure and ground state.", "r²SCAN puts Cu's and Ag's filled d levels too high, so such a compound's gap is typically 1 to 2 eV too narrow, and can close."], "structure": {"cell": {"a": 6.543, "b": 6.718, "c": 11.736, "beta": 124.37}, "sites": [["Ag", "2a", 0, 0, 0], ["Ag", "4e", 0.2677, 0.0754, 0.742], ["Rh", "2d", 0.5, 0, 0.5], ["Cl", "4e", 0.1453, 0.058, 0.2752], ["Cl", "4e", 0.2645, 0.6732, 0.0622], ["Cl", "4e", 0.4156, 0.2022, 0.0735]], "relaxed_in": "r²SCAN", "starting_structure": "a calculated one from the Alexandria database"}, "values": {"refractive_index_at_long_wavelengths": 2.27, "electronic_permittivity": 5.13, "refractive_index_at_589_nm": 2.45, "refractive_index_at_589_nm_by_polarisation": {"at 60° from c": 2.39, "at 26° from a": 2.45, "along b": 2.51}, "birefringence_at_long_wavelengths": 0.085, "birefringence_at_589_nm": 0.124, "abbe_number": null, "onset_of_direct_absorption_at_1_per_μm_eV": 2.86, "onset_above_band_gap_eV": 0.34, "onset_of_direct_absorption_at_10_per_μm_eV": 2.97, "direct_absorption_at_589_nm_per_μm": 0, "efficiency_of_an_ideal_solar_cell_0.5_μm_thick_by_direct_absorption_percent": 5.9}, "ground_state": {"method": "r²SCAN", "program": "dft", "energy_above_hull_meV_per_atom": 14, "magnetic_order": "none"}, "notes_on_the_results": {"notes": ["Every transition is moved up by 1.15 eV, which makes the least direct gap 2.52 eV, as in HSE06. That is also its band gap.", "The transition across r²SCAN's least direct gap, at Γ, is forbidden or nearly so: its Kane energy 2|p|²/m is under 0.01 eV. The first transition at that point whose mean Kane energy is 1 eV or more lies 2.96 eV higher.", "Direct absorption that is under 1 per μm, but can still matter in a thick piece, begins at the least direct gap of 2.52 eV.", "The polarisations' onsets lie close together: their spread, from where one reaches 1 per μm to where all do, is 0.04 eV.", "Up to 10 eV, the mean ε₂, smoothed by 0.1 eV, has peaks of 5.9 at 3.5 eV and 3.7 at 7.0 eV.", "The mean index rises by 0.2142 from 656 to 486 nm, for an Abbe number of 6.8, which doesn't count, since the crystal absorbs at or near those wavelengths.", "Sunlight (AM1.5G) offers 6.0 mA/cm² above the band gap of 2.52 eV, of which a film 500 nm thick on a mirror, with no reflection at its front, absorbs 2.9. With only the radiative loss of a perfect absorber with that gap, a film's efficiency would be 5.9%."]}, "run_times": {"this_property": ["HSE06 single point with band energies (20 atoms, 32 k-points, bands at 1 k-point): 41 s on 32 vCPUs (Intel Xeon).", "r²SCAN single point with independent-particle optics (20 atoms, 36 k-points, 18-point k-mesh for the optics, 207 bands, k·p interpolation between the k-points): 1.9 min on 4 vCPUs (Intel Xeon).", "r²SCAN single point with independent-particle optics (20 atoms, 36 k-points, 1 k-point for the optics, 39 empty bands): 42 s on 4 vCPUs (Intel Xeon).", "Together these used 32 vCPU-minutes."]}}